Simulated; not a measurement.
{"formula": "La2ZnPtO6", "space_group": "P2_1/c", "property": "point defect", "of": {"defect": "La vacancy"}, "method": {"name": "r²SCAN supercell at one k-point, searched from several starting structures in PBEsol, corrected for its size, and set against HSE06's band edges", "program": "VASP 6.6.1, with our DFT code for the band edges and the permittivity, and pydefect 0.10.1 for the correction", "known_error": "This sort of defect wasn't checked systematically, but donors' levels deeper than 0.1 eV were 0.4 eV from measured ones on average, and anion vacancies' 0.6 eV, and localised holes were up to 0.8 eV too deep; formation energies were 0.5 eV off for Schottky and Frenkel pairs, nearly all in halides, and a like calculation of neutral oxygen vacancies was 0.8 eV off."}, "notes": ["Charges from +1 to −3 were calculated, in a supercell of 80 atoms whose images lie 11.2 Å apart. There, at one mean-value k-point, away from Γ, VASP relaxed 53 defect structures with PBEsol, and then, with r²SCAN, the best at each charge that the defect held. A relaxation stops, often at its first step in the second functional, once it is predicted to gain under 4 meV more in the first or 8 meV in the second, and that gain is counted. One that runs out of steps may have up to 50 meV left. The size correction (after Kumagai and Oba) uses a static permittivity of 20 to 21 by axis.", "At a charge of −1 or above, the vacancy's holes can bond the anions around it in many ways. So further starting structures brought those anions together, or moved one towards the empty site. The most promising new structures, if any, were also relaxed in r²SCAN, and count where it finds them clearly lower. A still lower one isn't ruled out.", "The remaining notes are on the crystal's structure and ground state.", "The gap of an oxide of Zn, Cd, In or tetravalent Sn in r²SCAN is often half the real one."], "caution": "Some of these results are doubtful; see the notes after them.", "structure": {"cell": {"a": 5.591, "b": 5.7, "c": 9.703, "beta": 125.19}, "sites": [["La", "4e", 0.2607, 0.0494, 0.7495], ["Zn", "2a", 0, 0, 0], ["Pt", "2d", 0.5, 0, 0.5], ["O", "4e", 0.1648, 0.0213, 0.2525], ["O", "4e", 0.2553, 0.7037, 0.0464], ["O", "4e", 0.3462, 0.2106, 0.0475]], "relaxed_in": "r²SCAN", "starting_structure": "a calculated one from the Open Quantum Materials Database"}, "values": {"host_band_gap_eV": 3.35, "stable_charges": [-1, -2, -3], "further_charges_may_be_stable": true, "transition_levels": [{"charges": "-1/-2", "above_valence_band_eV": null, "below_conduction_band_eV": null}, {"charges": "-2/-3", "above_valence_band_eV": 0.88, "below_conduction_band_eV": 2.46, "kind": "hole localised at the defect"}], "formation_energy_with_fermi_level_at_valence_band_top_eV": {"-1": null, "-2": 6.08, "-3": 6.96}, "formation_energy_with_fermi_level_in_mid_gap_eV": 1.94, "growth_for_these_energies": {"favours_the_defect": "most", "chemical_potentials_from_elements_at_0_K_eV": {"La": -7.86}, "in_equilibrium_with": ["O₂ gas at 1000 K and 1 bar", "solid ZnO from the Materials Project", "solid La₂Pt₂O₅ (structure by analogy)"]}, "opposite_growth": {"chemical_potentials_from_elements_at_0_K_eV": {"La": -7.18}, "in_equilibrium_with": ["solid ZnO from the Materials Project", "solid La₂Pt₂O₅ (structure by analogy)", "solid La₄PtO₇ (structure by analogy)"], "adds_to_formation_energy_eV": 0.68}, "unpaired_electrons": {"-2": 1, "-3": 0}, "capture_of_a_carrier": {"charge_before": -2, "captures": "electron", "zero_phonon_line_eV": 2.46, "relaxation_energy_eV": 0.68, "mean_phonon_energy_meV": 60, "huang_rhys_factor": 11.5, "classical_barrier_to_nonradiative_capture_eV": 1.16, "emission_peak_if_radiative_eV": 1.78, "emission_width_at_300_K_eV": 0.53}}, "ground_state": {"method": "r²SCAN", "program": "our DFT code", "energy_above_hull_meV_per_atom": 0, "magnetic_order": "none"}, "notes_on_the_results": {"notes": ["Aligned by the mean electrostatic potential, HSE06's valence-band top lies 0.87 eV below r²SCAN's, and its conduction-band bottom 0.42 eV above r²SCAN's, whose gap is 2.06 eV with the supercell's settings. These values leave out spin–orbit coupling, which narrows the ground state's gap by 0.10 eV. Unless it is said below, a deep level stays put while those edges move, so its depth changes by that edge's shift.", "The level (−1/−2) isn't given: a further hole may well be held like the one before it, but this method can't show how deeply. At the level (−2/−3) the hole is localised on and around one Pt (one with 6 O neighbours). Its energy is taken from the orbital that it empties, in the distorted cell with that orbital filled, since r²SCAN would spread it out, and moves with the valence-band top from r²SCAN to HSE06. It isn't known whether the defect can turn positive.", "At a charge of −3, its 8 nearest O (at first 2.40 to 2.80 Å away) move about 0.2 Å outwards. At a charge of −2 the defect has the localised hole. 43% of its orbital is on one Pt, with 31% on one O nearby. The Pt's 6 bonds to O, of 2.03 Å, shorten by between 0.00 and 0.10 Å. Farther out, one La at 3.16 Å moves most, by 0.14 Å.", "At a charge of −2 the defect can capture an electron from the conduction-band bottom, which frees 2.46 eV. The atoms then move, by 2.9 amu^½ Å in mass-weighted distance, and give 0.68 eV to phonons, so the emission peaks at 1.78 eV. Of that relaxation, 0.27 eV is the correction for the cell's size, mostly for the ions' polarisation beyond it. The motion and its forces are only those within the cell. By the forces that set off that motion, the phonons' mean energy is 60 meV, and so the Huang–Rhys factor is 11. That makes the band 0.48 eV wide at half its height in the cold, and 0.53 eV at 300 K. The two states' parabolas cross 1.2 eV up, which is the classical barrier to capture without light. Any error in HSE06's gap passes into these energies. Stiff modes rule the phonons' mean energy, so the Huang–Rhys factor is a lower bound. The electron is taken from its band's edge, though by this method it first traps itself in this crystal, by 0.44 eV, which would lower the zero-phonon line by as much. In our tests in GaN, this method's emission peaks were 0.15 to 0.9 eV too low.", "These further numbers aren't settled. A state at a charge of 0 isn't counted, since this method can't put a further, loosely held hole on the same footing as the trapped first one. If it is counted, then by r²SCAN's own states, at +1, 0, −1, −2 and −3, without the trapped one, (0/−1) lies 0.02 eV above the valence-band top, and (−1/−2) lies 0.03 eV above the valence-band top. A carrier in a wide orbital is counted from its band edge there, and moves with it from r²SCAN to HSE06. The energy of so spread a hole depends on the cell. At its one k-point, the perfect crystal's highest filled level lies 0.16 eV below the valence-band top.", "By this method a hole also traps itself in the perfect crystal, by perhaps 0.25 eV, so no more than the rest of its depth binds it to the defect. Whether a charge more positive than −1 is stable isn't known, since that turns on an energy that this method can't give.", "These numbers aren't settled, and are only for information. With the Fermi level at the valence-band top, the formation energy came out at 5.79 eV or less at a charge of 0 and 5.85 eV or less at −1. A bound isn't a run's energy, but that of the next charge with a weakly bound carrier added.", "O₂ is taken as no richer than at 1000 K and 1 bar, and all else is at 0 K. With the Fermi level less than 1.02 eV below the conduction-band bottom its energy is below zero, so it would form until it had pushed the Fermi level back.", "The size correction reaches 1.9 eV, so the energy at a charge of −3 is less sure. In such a compound of Pt, HSE06's gap may be too wide as well as too narrow, and the levels' depths err with it. The edges' error also passes into the formation energies of charged states, and of those with a shallow or localised carrier."]}, "run_times": {"this_property": ["Our DFT code, r²SCAN single point (20 atoms, 36 k-points): 14 s on 4 vCPUs (AMD EPYC).", "Our DFT code, HSE06 single point (20 atoms, 32 k-points): 90 s on 16 vCPUs (AMD EPYC).", "Our DFT code, r²SCAN single point with band energies (20 atoms, 72 k-points, bands at 4 k-points): 20 s on 4 vCPUs (AMD EPYC).", "Our DFT code, r²SCAN DFPT Γ-point phonons, permittivity and Born charges with their ground state (20 atoms, 75 k-points, further k-points of its own for the field's response): 84 s on 16 vCPUs (AMD EPYC).", "pydefect, finite-size charge corrections, 67 runs: 2 to 7 s each on 4 vCPUs, summing to 3.4 min.", "Its runs, timed or not, include those on the perfect crystal, and any on an element, but not those behind its hull of competing phases."]}}